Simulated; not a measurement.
{"formula": "Ba4OBr6", "space_group": "P6_3mc", "property": "infrared spectrum", "method": {"name": "r²SCAN+rVV10, from the harmonic vibrations at Γ and the Born charges, with the response to a field in r²SCAN", "program": "dft", "known_error": "In our tests of r²SCAN on 200 measured infrared and Raman lines of 41 crystals, half of the frequencies were within 1.6% and nine in ten within 7%, soft ones worst, but no intensity was compared with a measurement."}, "notes": ["By symmetry, the optical modes are 11E2, seen in Raman spectra alone; 7A1 + 10E1, seen in both Raman and infrared spectra; and 3A2 + 8B1 + 3B2, seen in neither.", "Only a few kinds of bond are examined in naming a mode's motion, so it may also stretch others.", "The lines are at their harmonic, transverse frequencies. Stability away from Γ wasn't calculated. Intensities are areas, averaged over directions and for a mole of the formula as it's written. A relative one has the largest as 100, and is null where symmetry forbids the line. Brackets give the direction of the field that is absorbed. Only the main shares of the kinetic energy are given.", "The remaining notes are on the crystal's structure and ground state.", "The gap of a halide in r²SCAN+rVV10 is typically 25 to 35% too narrow, by our tests."], "structure": {"cell": {"a": 10.326, "c": 7.861}, "sites": [["Ba", "2b", "1/3", "2/3", 0], ["Ba", "6c", 0.1989, 0.8011, 0.4179], ["O", "2b", "1/3", "2/3", 0.3189], ["Br", "6c", 0.1413, 0.8587, 0.0228], ["Br", "6c", 0.4703, 0.5297, 0.7106]], "relaxed_in": "r²SCAN+rVV10", "starting_structure": "a calculated one from the Materials Project"}, "values": {"infrared_active_lines": 17, "strongest_line_cm-1": 315, "its_intensity_km_per_mol": 902, "total_intensity_km_per_mol": 2217, "highest_polar_longitudinal_frequency_cm-1": 347, "lines": [{"frequency_cm-1": 40, "symmetry": "E2", "relative_intensity": null, "raman_active": true, "kinetic_energy": "Ba 54%, Br 46%"}, {"frequency_cm-1": 51, "symmetry": "B1", "relative_intensity": null, "raman_active": false, "kinetic_energy": "Br 51%, Ba 48%"}, {"frequency_cm-1": 52, "symmetry": "E1 (⊥ c)", "relative_intensity": 0, "raman_active": true, "kinetic_energy": "Br 54%, Ba 46%"}, {"frequency_cm-1": 53, "symmetry": "E2", "relative_intensity": null, "raman_active": true, "kinetic_energy": "Ba 50%, Br 50%"}, {"frequency_cm-1": 59, "symmetry": "A2", "relative_intensity": null, "raman_active": false, "kinetic_energy": "Ba 79%, Br 21%"}, {"frequency_cm-1": 59, "symmetry": "B2", "relative_intensity": null, "raman_active": false, "kinetic_energy": "Ba 80%, Br 20%"}, {"frequency_cm-1": 60, "symmetry": "E2", "relative_intensity": null, "raman_active": true, "kinetic_energy": "Ba 53%, Br 45%"}, {"frequency_cm-1": 61, "symmetry": "E1 (⊥ c)", "relative_intensity": 0, "raman_active": true, "kinetic_energy": "Br 72%, Ba 27%"}, {"frequency_cm-1": 68, "symmetry": "E2", "relative_intensity": null, "raman_active": true, "kinetic_energy": "Br 59%, Ba 40%"}, {"frequency_cm-1": 69, "symmetry": "B1", "relative_intensity": null, "raman_active": false, "kinetic_energy": "Br 69%, Ba 30%"}, {"frequency_cm-1": 72, "symmetry": "A1 (∥ c)", "relative_intensity": 3, "raman_active": true, "kinetic_energy": "Br 90%"}, {"frequency_cm-1": 76, "symmetry": "E1 (⊥ c)", "relative_intensity": 0, "raman_active": true, "kinetic_energy": "Ba 68%, Br 32%"}, {"frequency_cm-1": 77, "symmetry": "B2", "relative_intensity": null, "raman_active": false, "kinetic_energy": "Br 99%"}, {"frequency_cm-1": 80, "symmetry": "E2", "relative_intensity": null, "raman_active": true, "kinetic_energy": "Br 81%, Ba 18%"}, {"frequency_cm-1": 85, "symmetry": "B1", "relative_intensity": null, "raman_active": false, "kinetic_energy": "Br 83%, Ba 16%"}, {"frequency_cm-1": 88, "symmetry": "E2", "relative_intensity": null, "raman_active": true, "kinetic_energy": "Br 90%"}, {"frequency_cm-1": 88, "symmetry": "A2", "relative_intensity": null, "raman_active": false, "kinetic_energy": "Br 100%"}, {"frequency_cm-1": 89, "symmetry": "E1 (⊥ c)", "relative_intensity": 2, "raman_active": true, "kinetic_energy": "Br 55%, Ba 45%"}, {"frequency_cm-1": 89, "symmetry": "A1 (∥ c)", "relative_intensity": 1, "raman_active": true, "kinetic_energy": "Br 94%"}, {"frequency_cm-1": 92, "symmetry": "E1 (⊥ c)", "relative_intensity": 24, "raman_active": true, "kinetic_energy": "Br 67%, Ba 33%"}, {"frequency_cm-1": 93, "symmetry": "A1 (∥ c)", "relative_intensity": 0, "raman_active": true, "kinetic_energy": "Br 75%, Ba 25%"}, {"frequency_cm-1": 99, "symmetry": "A1 (∥ c)", "relative_intensity": 18, "raman_active": true, "kinetic_energy": "Br 53%, Ba 47%"}, {"frequency_cm-1": 99, "symmetry": "E2", "relative_intensity": null, "raman_active": true, "kinetic_energy": "Br 67%, Ba 33%"}, {"frequency_cm-1": 105, "symmetry": "B1", "relative_intensity": null, "raman_active": false, "kinetic_energy": "Br 60%, Ba 40%"}, {"frequency_cm-1": 106, "symmetry": "E1 (⊥ c)", "relative_intensity": 7, "raman_active": true, "kinetic_energy": "Br 67%, Ba 32%"}, {"frequency_cm-1": 106, "symmetry": "E1 (⊥ c)", "relative_intensity": 3, "raman_active": true, "kinetic_energy": "Br 76%, Ba 23%"}, {"frequency_cm-1": 109, "symmetry": "E1 (⊥ c)", "relative_intensity": 10, "raman_active": true, "kinetic_energy": "Ba 55%, Br 45%"}, {"frequency_cm-1": 113, "symmetry": "E2", "relative_intensity": null, "raman_active": true, "kinetic_energy": "Br 51%, Ba 49%"}, {"frequency_cm-1": 114, "symmetry": "B1", "relative_intensity": null, "raman_active": false, "kinetic_energy": "Br 92%"}, {"frequency_cm-1": 115, "symmetry": "A1 (∥ c)", "relative_intensity": 8, "raman_active": true, "kinetic_energy": "Ba 58%, Br 41%"}, {"frequency_cm-1": 117, "symmetry": "E2", "relative_intensity": null, "raman_active": true, "kinetic_energy": "Ba 56%, Br 44%"}, {"frequency_cm-1": 119, "symmetry": "B1", "relative_intensity": null, "raman_active": false, "kinetic_energy": "Ba 66%, Br 34%"}, {"frequency_cm-1": 128, "symmetry": "A2", "relative_intensity": null, "raman_active": false, "kinetic_energy": "Br 80%, Ba 20%"}, {"frequency_cm-1": 130, "symmetry": "E2", "relative_intensity": null, "raman_active": true, "kinetic_energy": "Br 67%, Ba 33%"}, {"frequency_cm-1": 132, "symmetry": "E1 (⊥ c)", "relative_intensity": 14, "raman_active": true, "kinetic_energy": "Br 85%"}, {"frequency_cm-1": 134, "symmetry": "B2", "relative_intensity": null, "raman_active": false, "kinetic_energy": "Br 81%, Ba 19%"}, {"frequency_cm-1": 148, "symmetry": "A1 (∥ c)", "relative_intensity": 0, "raman_active": true, "kinetic_energy": "Ba 99%"}, {"frequency_cm-1": 152, "symmetry": "B1", "relative_intensity": null, "raman_active": false, "kinetic_energy": "Ba 90%"}, {"frequency_cm-1": 302, "symmetry": "A1 (∥ c)", "relative_intensity": 53, "raman_active": true, "kinetic_energy": "O 97%", "motion": "stretches Ba–O"}, {"frequency_cm-1": 304, "symmetry": "B1", "relative_intensity": null, "raman_active": false, "kinetic_energy": "O 96%", "motion": "stretches Ba–O"}, {"frequency_cm-1": 315, "symmetry": "E1 (⊥ c)", "relative_intensity": 100, "raman_active": true, "kinetic_energy": "O 96%", "motion": "stretches Ba–O"}, {"frequency_cm-1": 318, "symmetry": "E2", "relative_intensity": null, "raman_active": true, "kinetic_energy": "O 96%", "motion": "stretches Ba–O"}]}, "ground_state": {"method": "r²SCAN+rVV10", "program": "dft", "energy_above_hull_meV_per_atom": 0, "magnetic_order": "none"}, "notes_on_the_results": {"notes": ["The Born charges, as means over directions and each element's atoms, are 2.60 for Ba, −2.62 for O and −1.30 for Br. A line's dipole needn't follow from the mean Born charges, since their principal values run from −1.60 to −0.96 for Br."]}, "run_times": {"this_property": ["r²SCAN+rVV10 finite-difference Γ-point phonons with their ground state (22 atoms, 3×3×3 k-mesh): 1.7 min on 16 vCPUs (AMD EPYC).", "r²SCAN DFPT permittivity and Born charges with their ground state (22 atoms, 3×3×3 k-mesh, further k-points of its own for the field's response): 23 s on 16 vCPUs (AMD EPYC).", "Together these used 33 vCPU-minutes."]}}